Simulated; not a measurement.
{"formula": "Ce2PuHf3N6", "space_group": "C2/m", "property": "orbital make-up of the electronic states", "method": {"name": "r²SCAN, with Löwdin's projections of the states", "program": "our DFT code", "known_error": "In our tests on 61 crystals, our DFT code and VASP agreed within 0.05 eV on a centre and 1 point on a share nine times in ten, but another choice of orbitals often changes a share by 10 to 60% of itself, and typically moves a centre by 0.1 eV, or by 0.3 for an early metal's d and 0.7 for a metal's p."}, "notes": ["Our DFT code projects the states on free atoms' orbitals, made orthogonal by Löwdin's method, and our own script averages over energy, so counts and shares are approximate.", "A shell's centre is the mean energy of the middle 80% of its filled states, over all its element's atoms, and its marks are the means around their 10% and 90% points. Its count includes its share of the bonds, so a formally empty shell has one too.", "What a shell has below the lowest energy that is counted, as in the 2s bands of N, O and F, is left out, so its count can be short.", "Energies are from the Fermi level, and states are counted down to −12 eV. A shell may have gaps between its marks, so its centre is a mean and needn't be a level. Weight in a distant band can pull a mark far out, and the centre too.", "In reality the 5f states of Pu are much changed by spin–orbit coupling and by correlation, which are left out, so their figures are only a rough guide.", "Densities of states are of both spins, and are converged to about 5%, except beside narrow peaks and in dips. Those at the Fermi level are averaged over about 0.1 eV, so beside a steep edge they take in its tail.", "The rest of the states lies in shells that aren't named, such as most elements' outer s, or in no orbital, as between the atoms. Most metals' empty p shells aren't projected on, so their neighbours' counts and shares take in part of that weight.", "The d shells of Ce and Pu are wide enough to take in part of the neighbours' states, so their weight in the filled states and at the Fermi level can be too high.", "These states are calculated without spin–orbit coupling, which would split Ce 4f and Hf 5d.", "The remaining notes are on the crystal's structure and ground state.", "r²SCAN leaves the 4f electron of trivalent Ce at the Fermi level, which can make an insulator a metal. A partly filled 4f shell has several states in r²SCAN, and a calculation can end in one that is up to 0.1 eV per atom above the lowest.", "A partly filled 5f shell has several states in r²SCAN, and a calculation can end in one that is up to 0.1 eV per atom above the lowest, with another gap and another ranking of the magnetic orders. In our tests, r²SCAN's volumes for metals with moments on plutonium ran from 6% too small to 10% too large.", "The ground state's moments on plutonium are the spins alone, without the orbital moments that spin–orbit coupling brings. The real moments on plutonium, and their order, may be quite different, and in many such metals they vanish.", "DFT can miss strong correlation in the 5f bands of plutonium, so the real states at the Fermi level may be quite different.", "r²SCAN can give a metal moments that are too large, or that the real one lacks, and can choose the wrong order."], "caution": "The crystal's structure or ground state is in some doubt; see the notes after the results.", "structure": {"cell": {"a": 14.924, "b": 3.289, "c": 6.887, "beta": 107.01}, "sites": [["Ce", "4i", 0.3329, 0, 0.6664], ["Pu", "2a", 0, 0, 0], ["Hf", "2c", 0, 0, 0.5], ["Hf", "4i", 0.334, 0, 0.1657], ["N", "4i", 0.157, 0, 0.6066], ["N", "4i", 0.1754, 0, 0.0607], ["N", "4i", 0.4909, 0, 0.2716]], "relaxed_in": "r²SCAN", "starting_structure": "a calculated one from the Alexandria database"}, "values": {"filled_shells": {"Ce 5d": {"electrons_per_atom": 1.9, "centre_eV": -3.15, "lower_mark_eV": -5.7, "upper_mark_eV": -0.4}, "Ce 4f": {"electrons_per_atom": 1.1, "centre_eV": -1.1, "lower_mark_eV": -3.9, "upper_mark_eV": -0.1}, "Pu 6d": {"electrons_per_atom": 1.7, "centre_eV": -3.34, "lower_mark_eV": -5.8, "upper_mark_eV": -0.5}, "Pu 5f": {"electrons_per_atom": 5.3, "centre_eV": -1.18, "lower_mark_eV": -2.8, "upper_mark_eV": -0.4}, "Hf 5d": {"electrons_per_atom": 2.1, "centre_eV": -4.2, "lower_mark_eV": -5.9, "upper_mark_eV": -1.3}, "N 2p": {"electrons_per_atom": 4.0, "centre_eV": -4.17, "lower_mark_eV": -5.8, "upper_mark_eV": -2.9}}, "states_at_the_fermi_level_per_eV_per_atom": 0.58, "mean_states_per_eV_per_atom_in_ranges_from_the_fermi_level": {"−1.5 to 0 eV": 0.49, "−0.3 to 0 eV": 0.52, "0 to 0.3 eV": 0.61, "0 to 1.5 eV": 1.55}, "shares_at_the_fermi_level_percent": {"Ce 4f": 41, "Pu 5f": 20, "Ce 5d": 15, "Hf 5d": 9, "Pu 6d": 7, "N 2p": 5, "the rest": 3}, "states_at_the_fermi_level_per_eV_per_atom_of_its_element": {"Ce 5d": 0.54, "Ce 4f": 1.43, "Pu 6d": 0.49, "Pu 5f": 1.37, "Hf 5d": 0.22, "N 2p": 0.059}}, "ground_state": {"method": "r²SCAN", "program": "our DFT code", "energy_above_hull_meV_per_atom": 11, "magnetic_order": "antiferromagnetic", "kind_of_order_is_decided_in_this_method": false}, "notes_on_the_results": {"notes": ["Within 1.5 eV of the Fermi level the density of states, per eV and atom and averaged over about 0.1 eV, is highest (2.62) at +1.10 eV. It stays above half of that from +0.48 to +1.33 eV. Within 1.5 eV of the Fermi level it is lowest (0.31) at −0.35 eV.", "The remaining notes are on the crystal's structure and ground state.", "The magnetic order is undecided, since the lowest states are too close to rank with confidence."]}, "run_times": {"this_property": ["Our DFT code, r²SCAN single point with density of states (24 atoms, 11×11×11 k-mesh, 20×20×20 k-mesh for the density of states, spin-polarised): 9.4 min on 32 vCPUs (AMD EPYC)."]}}